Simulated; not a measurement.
{"formula": "Mn3O4", "space_group": "I4_1/amd", "property": "the formation energy and the cohesive energy", "method": {"name": "the RPA on formation and cohesion, starting from the crystal as relaxed in r²SCAN+U (U = 1.7 eV on Mn)", "program": "VASP 6.6.1", "as_run": ["VASP calculated the energy by the RPA, with exact exchange, on r²SCAN's orbitals, for the structure that r²SCAN+U relaxed, and moved no atom."], "by_quantity": ["formation energy: RPA; from α-Mn and O₂ molecules", "cohesive energy: RPA"], "in_general": "Exact exchange plus correlation in the random-phase approximation (RPA), on r²SCAN's orbitals, for the relaxed crystal, its elements and most free atoms, without vibrations. It takes metals and magnets. In our tests it missed 41 measured formation enthalpies by 0.05 eV per atom on average, and r²SCAN by 0.07. Twelve light insulators' cohesive energies were 0.1 to 0.4 eV per atom below the measurements in Goldzak et al. (2022). VASP gives the exchange and correlation energies. In a second check, our DFT code repeats them for the crystal and most elements, but no free atom. Our own scripts combine and extrapolate runs with several cutoffs, k-meshes, boxes and frozen cores.", "caveats": ["In our tests on six magnetic compounds with O, S or F and no f element, VASP's RPA missed the measured formation enthalpies by 0.05 eV per atom on average (r²SCAN by 0.08), and bound NiO 0.12 too weakly.", "The error is judged from the changes with the k-mesh and from tests against a second program. The cohesive energy's error also has an allowance for the free atoms, which is largest, and partly a guess, for an open d shell. Both errors leave out the RPA's own error.", "The RPA's orbitals, r²SCAN's and not PBEsol's, were chosen here partly because they matched measured energies and volumes slightly better, in tests that may have included this crystal."]}, "notes": ["VASP calculated the energy by the RPA, with exact exchange, on r²SCAN's orbitals, for the structure that r²SCAN+U relaxed, and moved no atom.", "In our tests on six magnetic compounds with O, S or F and no f element, VASP's RPA missed the measured formation enthalpies by 0.05 eV per atom on average (r²SCAN by 0.08), and bound NiO 0.12 too weakly. Our DFT code's RPA bound NiO and MnO 0.03 and 0.09 more weakly than VASP's did, so a formation energy's error allows 0.03 eV for each μB.", "The error is judged from the changes with the k-mesh and from tests against a second program. The cohesive energy's error also has an allowance for the free atoms, which is largest, and partly a guess, for an open d shell. Both errors leave out the RPA's own error. The calculations went as far as 32 k-points for Mn₃O₄."], "values": {"formation_energy_by_the_RPA_in_eV_per_atom": "-2.06 (from α-Mn and O₂ molecules)", "cohesive_energy_by_the_RPA_in_eV_per_atom": 4.51}, "structure": {"origin_choice": 2, "cell": {"a": 5.78, "c": 9.48}, "sites": [["Mn", "4a", 0, 0.75, 0.125], ["Mn", "8d", 0, 0, 0.5], ["O", "16h", 0, 0.0277, 0.258]], "relaxed_in": "r²SCAN+U (U = 1.7 eV on Mn)", "starting_structure": "a measured one from the Crystallography Open Database"}, "notes_on_the_results": {"notes": ["Formation energy by the RPA: −2.06 ± 0.07 eV per atom, from α-Mn (space group I-43m) and O₂ molecules, whose energies were found beforehand. That form of Mn is over our size limit for this set-up of the RPA, so its energy is taken as that of antiferromagnetic γ-Mn (space group I4/mmm), less the 64 meV per atom by which PBE puts that above it. r²SCAN makes the moments of metallic Mn too large, so the magnetic part of its energy is the RPA's on PBEsol's orbitals, which in VASP lowers the metal's energy by 0.03 eV for each Mn atom. Solid Mn is as PBE relaxed it.", "r²SCAN+U itself gives a formation energy of −2.061 eV per atom, from Mn's fitted energy and O₂'s fitted energy.", "Cohesive energy by the RPA: 4.51 ± 0.08 eV per atom, from free atoms, without zero-point motion. For comparison, it gives 2.46 for α-Mn and 2.46 for O₂ molecules, in eV per atom.", "On the same structure as the RPA, exact exchange alone gives 1.7 eV per atom.", "Mn₃O₄ was run with spin, in the magnetic order that it was relaxed in, and r²SCAN's orbitals give it up to 4.3 μB on an atom."], "on_the_method": {"uncertainty_of_the_calculation": {"formation energy": "0.07 eV per atom", "cohesive energy": "0.08 eV per atom"}}}, "run_times": {"this_calculation": ["Choice of k-meshes: 1 s on 4 vCPUs (Intel Xeon).", "VASP, r²SCAN ground state, 2 runs (14 atoms, spin-polarised): 80 s (2×2×2 k-mesh) and 7.1 min (6×6×6 k-mesh) on 16 vCPUs (AMD EPYC).", "VASP, RPA@r²SCAN total energy with its ground state (14 atoms, 2×2×2 k-mesh, 540 eV cutoff, all bands, 360 eV response cutoff, spin-polarised): 4.5 h on 32 vCPUs (Intel Xeon).", "VASP, RPA@r²SCAN total energy at reduced cutoffs with its ground state, 3 runs (14 atoms, 400 eV cutoff, bands to 220 eV, 150 eV response cutoff, spin-polarised): from 9.7 min (2×2×2 k-mesh) to 92 min (32 k-points) on 32 vCPUs (Intel Xeon), summing to 2.1 h.", "Together these used 214 vCPU-hours."]}}